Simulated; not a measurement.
{"series": "Core levels after adsorption of SiHMe3 on hydroxylated crystalline oxides", "what_changes": "the oxide", "about": "These values are gathered from the members' own records, and the series may have further members that aren't given here. A pair of members is compared in the methods that have both. The methods disagree on it if two put it in opposite orders, each by more than any stated margin, and it's otherwise too close to tell if one is within that margin. Signs are counted likewise. A percentage is null where the mean size is within the margin. Agreement between methods doesn't show that they're right.", "quantities": [{"quantity": "Si 2p3/2 binding energy from the clean face's vacuum level, in eV", "methods_and_checks": ["Plane-wave PAW DFT in VASP 6.6.1, as the difference of total energies with and without a core hole, corrected on a surface for the hole's periodic images. Each functional takes the same structure, which r²SCAN+rVV10 in our DFT code relaxed, mostly from a learned potential's proposal. Each element's binding energies are tied to one measured line, so the functionals' agreement on their size shows little, and it's their changes between members that test them. The runs have a frozen core, and on our test molecules r²SCAN's 2p shifts of Al, Si, P and S were on average 6 to 7% larger than all-electron PySCF's, by up to 0.6 eV, and some metals' were off by as large a share or more. A small shift whose initial- and final-state parts nearly cancel can be off by a larger one. A member with unlike atoms of an element gives the sort that its note names. Unless the quantity names an element, that atom can be of another element from one member to the next, as the one that binds comes first. Outside metals each face has its own zero, its vacuum level, so a change of binding energy between faces includes that of their potentials, and spectra wouldn't show it as it stands. Members can differ in their site and coverage, and their own records have the known errors."], "members": [{"member": "hydroxylated monoclinic ZrO₂(-111), with 4.5 bridging OH per nm²", "note": "2p3/2 of Si in SiHMe3, bonded to H and 3 C; its sort is unchecked against measurements", "r²SCAN": 105.45, "HSE06": 105.49, "PBEsol": 105.41}, {"member": "hydroxylated monoclinic HfO₂(-111), with 2.3 terminal OH and 2.3 bridging OH per nm²", "note": "2p3/2 of Si in SiHMe3, bonded to H and 3 C; its sort is unchecked against measurements", "r²SCAN": 105.78, "HSE06": 105.83, "PBEsol": 105.72}], "agreement": {"margin": 0.1, "all methods": {"on_each_member's_sign": {"agree": 2, "disagree": 0}, "on_each_pair's_order": {"agree": 1, "disagree": 0}}, "HSE06 against r²SCAN": {"on_each_member's_sign": {"agree": 2, "disagree": 0}, "on_each_pair's_order": {"agree": 1, "disagree": 0}, "mean_difference": 0.045, "mean_absolute_difference_as_percent_of_the_mean_size": 0.0, "mean_absolute_difference_in_changes_between_members_as_percent_of_their_mean_size": 3.0}, "PBEsol against r²SCAN": {"on_each_member's_sign": {"agree": 2, "disagree": 0}, "on_each_pair's_order": {"agree": 1, "disagree": 0}, "mean_difference": -0.05, "mean_absolute_difference_as_percent_of_the_mean_size": 0.0, "mean_absolute_difference_in_changes_between_members_as_percent_of_their_mean_size": 6.1}}}, {"quantity": "shift from free SiHMe3's Si bonded to H and 3 C, in eV", "methods_and_checks": ["Plane-wave PAW DFT in VASP 6.6.1, as the difference of total energies with and without a core hole, corrected on a surface for the hole's periodic images. Each functional takes the same structure, which r²SCAN+rVV10 in our DFT code relaxed, mostly from a learned potential's proposal. Each element's binding energies are tied to one measured line, so the functionals' agreement on their size shows little, and it's their changes between members that test them. The runs have a frozen core, and on our test molecules r²SCAN's 2p shifts of Al, Si, P and S were on average 6 to 7% larger than all-electron PySCF's, by up to 0.6 eV, and some metals' were off by as large a share or more. A small shift whose initial- and final-state parts nearly cancel can be off by a larger one. A member with unlike atoms of an element gives the sort that its note names. Unless the quantity names an element, that atom can be of another element from one member to the next, as the one that binds comes first. Outside metals each face has its own zero, its vacuum level, so a change of binding energy between faces includes that of their potentials, and spectra wouldn't show it as it stands. Members can differ in their site and coverage, and their own records have the known errors."], "members": [{"member": "hydroxylated monoclinic ZrO₂(-111), with 4.5 bridging OH per nm²", "note": "2p3/2 of Si in SiHMe3, bonded to H and 3 C; counted from free SiHMe3's Si bonded to H and 3 C; its sort is unchecked against measurements", "r²SCAN": -0.52, "HSE06": -0.49, "PBEsol": -0.58}, {"member": "hydroxylated monoclinic HfO₂(-111), with 2.3 terminal OH and 2.3 bridging OH per nm²", "note": "2p3/2 of Si in SiHMe3, bonded to H and 3 C; counted from free SiHMe3's Si bonded to H and 3 C; its sort is unchecked against measurements", "r²SCAN": -0.19, "HSE06": -0.16, "PBEsol": -0.27}], "agreement": {"margin": 0.1, "all methods": {"on_each_member's_sign": {"agree": 2, "disagree": 0}, "on_each_pair's_order": {"agree": 1, "disagree": 0}}, "HSE06 against r²SCAN": {"on_each_member's_sign": {"agree": 2, "disagree": 0}, "on_each_pair's_order": {"agree": 1, "disagree": 0}, "mean_difference": 0.03, "mean_absolute_difference_as_percent_of_the_mean_size": 8.5, "mean_absolute_difference_in_changes_between_members_as_percent_of_their_mean_size": 0.0}, "PBEsol against r²SCAN": {"on_each_member's_sign": {"agree": 2, "disagree": 0}, "on_each_pair's_order": {"agree": 1, "disagree": 0}, "mean_difference": -0.07, "mean_absolute_difference_as_percent_of_the_mean_size": 19.7, "mean_absolute_difference_in_changes_between_members_as_percent_of_their_mean_size": 6.1}}}, {"quantity": "C 1s binding energy from the clean face's vacuum level, in eV", "methods_and_checks": ["Plane-wave PAW DFT in VASP 6.6.1, as the difference of total energies with and without a core hole, corrected on a surface for the hole's periodic images. Each functional takes the same structure, which r²SCAN+rVV10 in our DFT code relaxed, mostly from a learned potential's proposal. Each element's binding energies are tied to one measured line, so the functionals' agreement on their size shows little, and it's their changes between members that test them. The runs have a frozen core, and on our test molecules r²SCAN's 2p shifts of Al, Si, P and S were on average 6 to 7% larger than all-electron PySCF's, by up to 0.6 eV, and some metals' were off by as large a share or more. A small shift whose initial- and final-state parts nearly cancel can be off by a larger one. A member with unlike atoms of an element gives the sort that its note names. Unless the quantity names an element, that atom can be of another element from one member to the next, as the one that binds comes first. Outside metals each face has its own zero, its vacuum level, so a change of binding energy between faces includes that of their potentials, and spectra wouldn't show it as it stands. Members can differ in their site and coverage, and their own records have the known errors."], "members": [{"member": "hydroxylated monoclinic ZrO₂(-111), with 4.5 bridging OH per nm²", "note": "1s of C in SiHMe3, bonded to 3 H and Si; its sort is unchecked against measurements", "r²SCAN": 289.35, "HSE06": 289.39, "PBEsol": 289.36}, {"member": "hydroxylated monoclinic HfO₂(-111), with 2.3 terminal OH and 2.3 bridging OH per nm²", "note": "1s of C in SiHMe3, bonded to 3 H and Si; its sort is unchecked against measurements", "r²SCAN": 289.59, "HSE06": 289.62, "PBEsol": 289.6}], "agreement": {"margin": 0.1, "all methods": {"on_each_member's_sign": {"agree": 2, "disagree": 0}, "on_each_pair's_order": {"agree": 1, "disagree": 0}}, "HSE06 against r²SCAN": {"on_each_member's_sign": {"agree": 2, "disagree": 0}, "on_each_pair's_order": {"agree": 1, "disagree": 0}, "mean_difference": 0.035, "mean_absolute_difference_as_percent_of_the_mean_size": 0.0, "mean_absolute_difference_in_changes_between_members_as_percent_of_their_mean_size": 4.2}, "PBEsol against r²SCAN": {"on_each_member's_sign": {"agree": 2, "disagree": 0}, "on_each_pair's_order": {"agree": 1, "disagree": 0}, "mean_difference": 0.01, "mean_absolute_difference_as_percent_of_the_mean_size": 0.0, "mean_absolute_difference_in_changes_between_members_as_percent_of_their_mean_size": 0.0}}}, {"quantity": "shift from free SiHMe3's C bonded to 3 H and Si, in eV", "methods_and_checks": ["Plane-wave PAW DFT in VASP 6.6.1, as the difference of total energies with and without a core hole, corrected on a surface for the hole's periodic images. Each functional takes the same structure, which r²SCAN+rVV10 in our DFT code relaxed, mostly from a learned potential's proposal. Each element's binding energies are tied to one measured line, so the functionals' agreement on their size shows little, and it's their changes between members that test them. The runs have a frozen core, and on our test molecules r²SCAN's 2p shifts of Al, Si, P and S were on average 6 to 7% larger than all-electron PySCF's, by up to 0.6 eV, and some metals' were off by as large a share or more. A small shift whose initial- and final-state parts nearly cancel can be off by a larger one. A member with unlike atoms of an element gives the sort that its note names. Unless the quantity names an element, that atom can be of another element from one member to the next, as the one that binds comes first. Outside metals each face has its own zero, its vacuum level, so a change of binding energy between faces includes that of their potentials, and spectra wouldn't show it as it stands. Members can differ in their site and coverage, and their own records have the known errors."], "members": [{"member": "hydroxylated monoclinic ZrO₂(-111), with 4.5 bridging OH per nm²", "note": "1s of C in SiHMe3, bonded to 3 H and Si; counted from free SiHMe3's C bonded to 3 H and Si; its sort is unchecked against measurements", "r²SCAN": -0.58, "HSE06": -0.55, "PBEsol": -0.62}, {"member": "hydroxylated monoclinic HfO₂(-111), with 2.3 terminal OH and 2.3 bridging OH per nm²", "note": "1s of C in SiHMe3, bonded to 3 H and Si; counted from free SiHMe3's C bonded to 3 H and Si; its sort is unchecked against measurements", "r²SCAN": -0.33, "HSE06": -0.31, "PBEsol": -0.38}], "agreement": {"margin": 0.1, "all methods": {"on_each_member's_sign": {"agree": 2, "disagree": 0}, "on_each_pair's_order": {"agree": 1, "disagree": 0}}, "HSE06 against r²SCAN": {"on_each_member's_sign": {"agree": 2, "disagree": 0}, "on_each_pair's_order": {"agree": 1, "disagree": 0}, "mean_difference": 0.025, "mean_absolute_difference_as_percent_of_the_mean_size": 5.5, "mean_absolute_difference_in_changes_between_members_as_percent_of_their_mean_size": 4.0}, "PBEsol against r²SCAN": {"on_each_member's_sign": {"agree": 2, "disagree": 0}, "on_each_pair's_order": {"agree": 1, "disagree": 0}, "mean_difference": -0.045, "mean_absolute_difference_as_percent_of_the_mean_size": 9.9, "mean_absolute_difference_in_changes_between_members_as_percent_of_their_mean_size": 4.0}}}, {"quantity": "shift from the substrate's own line, of a surface atom that the species has changed, in eV", "methods_and_checks": ["Plane-wave PAW DFT in VASP 6.6.1, as the difference of total energies with and without a core hole, corrected on a surface for the hole's periodic images. Each functional takes the same structure, which r²SCAN+rVV10 in our DFT code relaxed, mostly from a learned potential's proposal. Each element's binding energies are tied to one measured line, so the functionals' agreement on their size shows little, and it's their changes between members that test them. The runs have a frozen core, and on our test molecules r²SCAN's 2p shifts of Al, Si, P and S were on average 6 to 7% larger than all-electron PySCF's, by up to 0.6 eV, and some metals' were off by as large a share or more. A small shift whose initial- and final-state parts nearly cancel can be off by a larger one. A member with unlike atoms of an element gives the sort that its note names. Unless the quantity names an element, that atom can be of another element from one member to the next, as the one that binds comes first. Outside metals each face has its own zero, its vacuum level, so a change of binding energy between faces includes that of their potentials, and spectra wouldn't show it as it stands. Members can differ in their site and coverage, and their own records have the known errors."], "members": [{"member": "hydroxylated monoclinic ZrO₂(-111), with 4.5 bridging OH per nm²", "note": "3d5/2 of surface Zr bonded to 6 O and H; its sort is unchecked against measurements", "r²SCAN": -0.27, "HSE06": -0.28, "PBEsol": -0.25}, {"member": "hydroxylated monoclinic HfO₂(-111), with 2.3 terminal OH and 2.3 bridging OH per nm²", "note": "4f7/2 of surface Hf bonded to 6 O and H; its sort is unchecked against measurements", "r²SCAN": 0.19, "HSE06": 0.22, "PBEsol": 0.17}], "agreement": {"margin": 0.1, "all methods": {"on_each_member's_sign": {"agree": 2, "disagree": 0}, "on_each_pair's_order": {"agree": 1, "disagree": 0}}, "HSE06 against r²SCAN": {"on_each_member's_sign": {"agree": 2, "disagree": 0}, "on_each_pair's_order": {"agree": 1, "disagree": 0}, "mean_difference": 0.01, "mean_absolute_difference_as_percent_of_the_mean_size": 8.7, "mean_absolute_difference_in_changes_between_members_as_percent_of_their_mean_size": 8.7}, "PBEsol against r²SCAN": {"on_each_member's_sign": {"agree": 2, "disagree": 0}, "on_each_pair's_order": {"agree": 1, "disagree": 0}, "mean_difference": 0.0, "mean_absolute_difference_as_percent_of_the_mean_size": 8.7, "mean_absolute_difference_in_changes_between_members_as_percent_of_their_mean_size": 8.7}}}]}